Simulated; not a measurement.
{"formula": "Zr2Zn2C", "space_group": "R-3m", "property": "electric field gradients and quadrupole couplings", "method": {"name": "r²SCAN", "program": "dft", "known_error": "In our tests on 74 crystals, 83 quadrupole couplings of various elements lay typically 10% from the measured ones, and within 25% four times in five, though small ones can be far off."}, "notes": ["The gradients are for atoms at rest. Vzz is the tensor's principal value of largest size. A coupling is the size of eQVzz/h, for the isotope's tabulated quadrupole moment Q (Stone, IAEA, INDC(NDS)-0833, 2021)."], "caution": "Some of these results are doubtful; see the notes after them.", "structure": {"cell": {"a": 3.303, "c": 26.271}, "sites": [["Zr", "6c", 0, 0, 0.382], ["Zn", "6c", 0, 0, 0.1337], ["C", "3a", 0, 0, 0]], "relaxed_in": "r²SCAN", "starting_structure": "a guess, made by putting other elements into a known structure and scaling its cell"}, "values": {"sites": {"Zr": {"Vzz_1e21_V_per_m2": 4.1, "asymmetry": 0.0, "isotope": "91Zr", "quadrupole_coupling_size_MHz": 17.5, "highest_NQR_line_MHz": 5.24}, "Zn": {"Vzz_1e21_V_per_m2": -3.55, "asymmetry": 0.0, "Vzz_axis": "along c", "isotope": "67Zn", "quadrupole_coupling_size_MHz": 10.5, "highest_NQR_line_MHz": 3.15}, "C": {"Vzz_1e21_V_per_m2": 0.43, "asymmetry": 0.0}}}, "ground_state": {"method": "r²SCAN", "program": "dft", "energy_above_hull_meV_per_atom": 185, "magnetic_order": "none"}, "notes_on_the_results": {"notes": ["At Zr and C, a coarser mesh of k-points may change the gradient by up to a quarter, or by 0.04 × 10²¹ V/m² where it is small."]}, "run_times": {"this_property": ["r²SCAN single point with electric field gradients (5 atoms, 5,488 k-points): 8 s on 16 vCPUs (AMD EPYC).", "r²SCAN single point with electric field gradients (5 atoms, 2,700 k-points): 21 s on 4 vCPUs (AMD EPYC).", "Together these used 3.5 vCPU-minutes."]}}